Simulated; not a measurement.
{"formula": "Li(H2SeO3)(HSeO3)", "space_group": "Pc", "property": "the gap and the moments in a hybrid functional", "method": {"name": "a hybrid functional, starting from the crystal as relaxed in r²SCAN", "program": "dft", "settings": {"hybrid": "r2SCAN0"}, "run_in": "r²SCAN0", "as_run": ["The DFT code calculated the crystal as relaxed in r²SCAN, with no atom moved, in r²SCAN0, which has 25% exact exchange at every range, with the rest of exchange and correlation from r²SCAN."], "in_general": "Bands and any moments are made self-consistent in the hybrid from the ground state's magnetic order, with atoms held and without spin–orbit coupling. The less a crystal screens, the more exact exchange it needs. In our tests against 125 nonmagnetic solids' measured gaps, HSE06 was mostly nearer where PBE0 gave under 5 eV, which averaged 0.5 too wide. PBE0 was nearer above. Beyond 6.5 eV both fell short. The DFT code gives the levels and the moments, and our own scripts find the band edges among them."}, "notes": ["The DFT code calculated the crystal as relaxed in r²SCAN, with no atom moved, in r²SCAN0, which has 25% exact exchange at every range, with the rest of exchange and correlation from r²SCAN."], "structure": {"cell": {"a": 5.46, "b": 7.935, "c": 7.137, "beta": 122.91}, "sites": [["Li", "2a", 0, 0.2395, 0], ["H", "2a", 0.0072, 0.392, 0.6063], ["H", "2a", 0.4996, 0.2269, 0.5605], ["H", "2a", 0.9039, 0.1485, 0.3317], ["Se", "2a", 0.33, 0.1008, 0.7752], ["Se", "2a", 0.6149, 0.3935, 0.2282], ["O", "2a", 0.0764, 0.0247, 0.5226], ["O", "2a", 0.171, 0.2724, 0.8038], ["O", "2a", 0.4164, 0.2904, 0.3009], ["O", "2a", 0.5792, 0.2045, 0.7204], ["O", "2a", 0.8094, 0.2291, 0.1973], ["O", "2a", 0.9015, 0.4801, 0.4811]], "relaxed_in": "r²SCAN", "starting_structure": "a measured one, of the deuterated compound, from the Crystallography Open Database"}, "values": {"band_gap_by_r²SCAN0_in_eV": 6.88}, "notes_on_the_results": {"notes": ["Band gap (r²SCAN0): 6.88 eV, indirect, from the zone-boundary point k = (0.5, 0, 0) to the zone-boundary point k = (0.5, 0.5, 0). The least direct gap is 6.97 eV, at the zone-boundary point k = (0.5, 0, 0). r²SCAN's own gap is 4.80 eV, and its least direct gap is 4.89 eV. Here k is in the reciprocal axes of the conventional cell."]}, "run_times": {"this_calculation": ["r²SCAN0 single point with band energies (24 atoms, 24 k-points, bands at 5 k-points): 46 s on 16 vCPUs (Intel Xeon)."]}}